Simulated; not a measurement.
{"formula": "MgZr5Co6", "space_group": "Immm", "property": "Bader charges", "method": {"name": "r²SCAN, with Bader's analysis of the density", "program": "our DFT code", "known_error": "In our tests on over 100 crystals, our DFT code's and VASP's mean charges of an element differed by 0.01 e in the median, and by about 0.3 e at most, in perchlorates, where our DFT code's match a calculation with all the electrons."}, "notes": ["Sites are numbered by element in the order of the structure's list, and are given only where an element's atoms differ by 0.05 e or more.", "A Bader charge is not an oxidation state: in a salt it's usually smaller, and in an alloy it also counts how the atoms share the space.", "Our own script averages the atoms' charges, and gives any maximum of the density on a bond between two like atoms of a non-metal or metalloid to those atoms.", "Electrons between the atoms, as in an electride, count as an atom's unless the density has a maximum there.", "The remaining notes are on the crystal's structure and ground state.", "r²SCAN puts the magnetic metals Cr, Fe and Co too low in energy beside many of their compounds, so one that has been made can seem unstable, most of all where that element is among its competing phases.", "r²SCAN can give a metal moments that are too large, or that the real one lacks, and can choose the wrong order."], "structure": {"cell": {"a": 4.494, "b": 6.364, "c": 13.476}, "sites": [["Mg", "2a", 0, 0, 0], ["Zr", "2d", 0.5, 0, 0.5], ["Zr", "4i", 0, 0, 0.3312], ["Zr", "4j", 0.5, 0, 0.1582], ["Co", "4h", 0, 0.2358, 0.5], ["Co", "8l", 0, 0.2567, 0.171]], "relaxed_in": "r²SCAN", "starting_structure": "a calculated one from the Alexandria database"}, "values": {"mean_charges_e": {"Mg": 1.55, "Zr": 1.37, "Co": -1.4}, "charges_of_unlike_sites_e": {"Co1": -1.49, "Co2": -1.36}, "mean_basin_volumes_Å3": {"Mg": 5.7, "Zr": 14.2, "Co": 19.3}}, "ground_state": {"method": "r²SCAN", "program": "our DFT code", "energy_above_hull_meV_per_atom": 4, "magnetic_order": "ferromagnetic"}, "run_times": {"this_property": ["Our DFT code, r²SCAN single point with Bader charges (12 atoms, 480 k-points, spin-polarised): 35 s on 16 vCPUs (AMD EPYC)."]}}